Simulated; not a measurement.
{"material": "I4₁md NbAs(001) on I4/mcm CuAl₂(110)", "family": "joints between two conductors", "design": {"substrate": "CuAl2", "film": "NbAs", "fit": 1}, "method": "One abrupt interface between two stoichiometric slabs in vacuum, at 0 K, with the film strained to the substrate. Indices are on the axes of each space group's standard setting. Each crystal was relaxed beforehand in r²SCAN+rVV10 in VASP. The learned potential PET-MAD ranked its faces and endings, and with D3 chose the arrangement, and but for magnetic metals and some other magnets set the film's thinning and inner displacements and each slab's far face, which DFT holds as they are. On earlier builds of our DFT code (PAW, 480 eV, dipole correction), r²SCAN+rVV10 first relaxed up to 6 Å on each side of the interface, and the same atoms of each slab alone, for up to three pairs of endings. The reported pair is the one that then had the highest work of separation less the cost of its two cuts, which is the potential's less what the bare slabs gain in DFT. The (001) of NbAs is cut with its metal outermost. Wherever its bare slab's outer plane isn't yet wholly of As, the method starts that slab again with its outer bilayer slid and turned over, so that each Nb lies over an atom of As in the next bilayer, and each As over one of Nb. The film is then joined to the substrate again. PET-MAD, with D3, tries 48 placings of the two relaxed slabs as rigid bodies, and r²SCAN+rVV10 relaxes the best. That cell ends 0.56 J/m² above the first, so the first is reported. In the reported joined cell, NbAs's outer plane is still wholly of Nb. The other bare slab is the search's own, and may not be its lowest.", "check_against_measurements": {"summary": "The works were compared with published values for 30 pairs. The 6 pairs of solid elements, whose values rest on estimated surface energies, were 0.27 J/m² off (root mean square), but the 24 of a metal on a carbide, nitride or boride, mostly measured as liquid drops and then raised by 28% (the median by which the solid metals' calculated surface energies exceed their liquids' measured surface tensions), were 1.3 J/m² too high on average, and their differences hardly beat predicting none (1.15 against 1.26 J/m²). The work functions of 41 faces, nearly all of elements, were 0.31 eV off, and 0.11 eV too low on average. Works between other compounds, and the distance, are unchecked. About a fifth of the library was added after this comparison: most of its magnets, ordered alloys and semimetals, every crystal of over 24 atoms, and those with Pr, Nd or a noble gas.", "properties": {"work of separation": {"bar": "missed, with an error in a change of 1.18 J/m², against a bar of 0.45 and 1.44 for predicting no change", "least_change_taken_as_resolved": "1.45 J/m²"}, "contact potential": {"bar": "missed, with an error in a change of 0.41 eV, against a bar of 0.30 and 0.82 for predicting no change", "least_change_taken_as_resolved": "0.45 eV"}}}, "warnings": ["Nothing tests how far the two crystals would react in time, or whether this interface could be grown. Other faces, endings or oxygen contents can give very different values."], "caution": "Some of these results are doubtful; see the notes after them.", "substrate": {"formula": "CuAl2", "space_group": "I4/mcm", "lattice_lengths_A": [5.99, 5.99, 4.791], "face": "(110)", "cells_in_the_ending": 1, "outer_planes_before_relaxing": "Al₂, Al at 1.3 Å, Cu₂ at 2.1 Å, Al at 2.9 Å", "on_the_relaxed_bare_face": "each element's outermost atom lies at a depth of 0.0 Å for Al and 2.1 Å for Cu", "bare_work_function_eV": 4.51}, "film": {"formula": "NbAs", "space_group": "I4_1md", "lattice_lengths_A": [3.454, 3.454, 11.718], "face": "(001)", "cells_in_the_ending": 1, "outer_planes_before_relaxing": "Nb, As at 1.0 Å, Nb at 2.9 Å", "on_the_relaxed_bare_face": "each element's outermost atom lies at a depth of 0.0 Å for As and 1.0 Å for Nb", "note": "The lattice lengths are the unstrained crystal's, and the bare levels the strained film's.", "bare_work_function_eV": 4.48}, "fit": "5 cells of NbAs(001) on 3 of CuAl₂(110), with [1-10] along [1-1-1], in 60.9 Å² and 94 atoms; the film is strained by +2.7% and −0.6% in the plane and −0.9% along its normal", "values": {"work_of_separation_J_per_m2": 1.77, "shortest_distance_across_A": 2.59, "contact_potential_eV": -0.03}, "standard_errors": {}, "definitions": {"work_of_separation_J_per_m2": "The energy to part the interface into two relaxed slabs, with the film still strained.", "shortest_distance_across_A": "The shortest distance between an atom of the substrate and one of the film.", "contact_potential_eV": "The film's work function less the substrate's, on the bare faces that join."}, "search": ["the learned potential PET-MAD, with D3's dispersion, relaxed 32 placings of 2 pairs of endings, and has a work of separation of 3.83 J/m² for this one, against its own bare slabs", "CuAl₂ ends, before relaxing and in one cell of its face, in Al₂, Al at 1.3 Å, Cu₂ at 2.1 Å, Al at 2.9 Å", "NbAs ends, before relaxing and in one cell of its face, in Nb, As at 1.0 Å, Nb at 2.9 Å"], "other_endings": ["ranked 0.22 J/m² behind, before the first pair was started again, was the pair with CuAl₂ ending in Al, Cu₂ at 0.8 Å, Al at 1.5 Å, Al₂ at 2.9 Å", "only the first pair of endings was started again, so the others' values aren't given"], "bonding": "shortest distance across 2.59 Å (Nb–Al, the film's atom first); contacts within 1.17 times their covalent radii and 0.7 Å of both atoms' shortest: Nb–Al 27.9 per nm² at 2.59–3.32 Å", "structure": {"cell_A": [[-2.396, 4.236, 0.0], [-11.978, -4.236, 0.0], [0.0, 0.0, 35.84]], "symbols": "Al Cu Cu Al Al Al Al Cu Cu Al Al Al Al Cu Cu Al Al Al Al Cu Cu Al Al Al Al Cu Cu Al Al Al Al Cu Cu Al Al Al Al Cu Cu Al Al Al Al Cu Cu Al Al Al Al Cu Cu Al Al Al As Nb As Nb As Nb As Nb As Nb As Nb As Nb As Nb As Nb As Nb As Nb As Nb As Nb As Nb As Nb As Nb As Nb As Nb As Nb As Nb", "substrate_atoms": 54, "positions_from_the_learned_potential_A": [[-4.79, 2.12, 6.69], [-3.59, 0.0, 7.13], [-1.2, 0.0, 7.13], [-7.19, 2.12, 7.84], [-2.4, -0.75, 9.23], [-4.79, 0.75, 9.23], [-7.19, 2.12, 10.57], [-1.2, -0.0, 11.32], [-3.59, 0.0, 11.32], [-4.79, 2.12, 12.09], [-4.84, -0.8, 13.35], [-7.13, 0.78, 13.43], [-4.43, 1.91, 14.85], [-3.55, -0.43, 15.4], [-1.16, -0.03, 15.57], [-7.23, 2.03, 16.96], [-4.69, 3.1, 17.5], [-4.34, 0.52, 17.48], [-11.98, -2.11, 6.69], [-13.18, 0.0, 7.13], [-10.78, 0.0, 7.13], [-2.4, 2.12, 7.84], [-11.98, -0.75, 9.23], [-11.98, -3.48, 9.23], [-2.4, 2.12, 10.57], [-10.78, -0.0, 11.32], [-13.18, 0.0, 11.32], [-11.98, -2.12, 12.09], [-2.36, 3.41, 13.42], [-2.36, 0.67, 13.45], [-12.01, -2.09, 14.88], [-13.17, 0.05, 15.47], [-10.77, 0.12, 15.4], [-2.15, 2.24, 16.99], [-11.87, -0.58, 17.47], [-11.9, -3.35, 17.68], [-7.19, -2.11, 6.69], [-8.39, 0.0, 7.13], [-5.99, 0.0, 7.13], [-9.58, -2.12, 7.84], [-7.19, -0.75, 9.23], [-9.58, 0.75, 9.23], [-9.58, -2.12, 10.57], [-5.99, -0.0, 11.32], [-8.38, 0.0, 11.32], [-7.19, -2.12, 12.09], [-9.55, -0.72, 13.42], [-11.99, 0.84, 13.37], [-7.1, -2.07, 14.79], [-8.29, 0.06, 15.51], [-5.89, -0.03, 15.55], [-9.59, -1.99, 16.46], [-7.23, -0.55, 17.71], [-9.66, 0.81, 17.45], [-3.98, 0.84, 29.15], [-5.17, 2.96, 28.22], [-2.29, 0.42, 26.24], [-4.45, -0.85, 25.29], [-5.18, 2.99, 23.34], [-3.99, 0.88, 22.4], [-3.62, 2.61, 20.47], [-5.75, 1.35, 19.51], [-7.33, 1.69, 29.15], [-6.13, -0.43, 28.22], [-5.65, 1.27, 26.24], [-7.8, -0.0, 25.29], [-6.13, -0.43, 23.33], [-7.32, 1.7, 22.38], [-4.47, -0.74, 20.46], [-6.5, -2.16, 19.61], [-11.64, -0.85, 29.15], [-10.44, -2.97, 28.22], [-9.96, -1.28, 26.24], [-12.11, -2.54, 25.29], [-10.43, -2.97, 23.33], [-11.62, -0.85, 22.38], [-11.12, 0.81, 20.4], [-13.33, -0.55, 19.67], [-8.29, -1.7, 29.15], [-9.48, 0.42, 28.22], [-6.6, -2.12, 26.24], [-11.16, 0.84, 25.29], [-9.47, 0.4, 23.33], [-8.27, -1.73, 22.39], [-7.8, -0.08, 20.48], [-9.94, -1.31, 19.35], [-0.62, -0.0, 29.15], [-1.82, 2.12, 28.22], [-13.31, -0.43, 26.24], [-3.49, 2.54, 25.29], [-1.81, 2.13, 23.33], [-0.62, 0.01, 22.41], [-12.02, -2.59, 20.49], [-2.31, 0.58, 19.52]], "relaxed_positions_A": [[-4.79, 2.12, 6.69], [-3.59, 0.0, 7.13], [-1.2, 0.0, 7.13], [-7.19, 2.12, 7.84], [-2.4, -0.75, 9.23], [-4.79, 0.75, 9.23], [-7.19, 2.12, 10.57], [-1.2, 0.0, 11.32], [-3.59, 0.0, 11.32], [-4.79, 2.12, 12.09], [-4.78, -0.79, 13.38], [-7.13, 0.75, 13.42], [-4.63, 2.0, 14.85], [-3.52, -0.2, 15.46], [-1.14, -0.02, 15.56], [-7.18, 2.01, 16.86], [-4.63, 3.15, 17.54], [-4.42, 0.48, 17.57], [-11.98, -2.11, 6.69], [-13.18, 0.0, 7.13], [-10.78, 0.0, 7.13], [-2.4, 2.12, 7.84], [-11.98, -0.75, 9.23], [-11.98, -3.48, 9.23], [-2.4, 2.12, 10.57], [-10.78, 0.0, 11.32], [-13.18, 0.0, 11.32], [-11.98, -2.12, 12.09], [-2.38, 3.46, 13.41], [-2.37, 0.73, 13.43], [-11.97, -2.1, 14.88], [-13.16, 0.02, 15.46], [-10.77, 0.13, 15.41], [-2.19, 2.1, 16.81], [-11.88, -0.62, 17.48], [-11.86, -3.35, 17.66], [-7.19, -2.11, 6.69], [-8.39, 0.0, 7.13], [-5.99, 0.0, 7.13], [-9.58, -2.12, 7.84], [-7.19, -0.75, 9.23], [-9.58, 0.75, 9.23], [-9.58, -2.12, 10.57], [-5.99, 0.0, 11.32], [-8.38, 0.0, 11.32], [-7.19, -2.12, 12.09], [-9.55, -0.72, 13.41], [-11.98, 0.83, 13.37], [-7.09, -2.07, 14.81], [-8.3, 0.04, 15.5], [-5.9, -0.03, 15.58], [-9.6, -1.98, 16.46], [-7.31, -0.59, 17.7], [-9.66, 0.82, 17.46], [-4.0, 0.87, 29.23], [-5.2, 2.99, 28.31], [-2.32, 0.45, 26.32], [-4.47, -0.82, 25.37], [-5.2, 3.01, 23.42], [-4.02, 0.9, 22.47], [-3.64, 2.63, 20.53], [-5.77, 1.38, 19.6], [-7.36, 1.72, 29.23], [-6.16, -0.4, 28.31], [-5.67, 1.29, 26.32], [-7.83, 0.03, 25.37], [-6.16, -0.4, 23.42], [-7.35, 1.73, 22.47], [-4.51, -0.72, 20.52], [-6.53, -2.14, 19.67], [-11.67, -0.82, 29.23], [-10.47, -2.94, 28.31], [-9.99, -1.25, 26.32], [-12.14, -2.52, 25.37], [-10.46, -2.94, 23.41], [-11.65, -0.82, 22.43], [-11.17, 0.86, 20.45], [-13.37, -0.54, 19.71], [-8.31, -1.67, 29.23], [-9.51, 0.45, 28.31], [-6.63, -2.09, 26.32], [-11.18, 0.87, 25.37], [-9.5, 0.43, 23.41], [-8.3, -1.7, 22.45], [-7.82, -0.04, 20.53], [-9.96, -1.24, 19.44], [-0.65, 0.03, 29.23], [-1.84, 2.14, 28.31], [-13.34, -0.4, 26.32], [-3.52, 2.57, 25.37], [-1.83, 2.15, 23.41], [-0.64, 0.03, 22.47], [-12.05, -2.58, 20.52], [-2.36, 0.58, 19.63]], "largest_force_eV_per_A": 0.066}, "notes_on_the_results": {"warnings": ["Alone, the slab of NbAs has rearranged, moving an atom of Nb by 2.1 Å. Its bare levels are that slab's, and the work is measured against it.", "The new slab is one more start, and not a search of the face's reconstructions, and the second joined cell is one more placing. A lower joined cell would have a higher work, and could have another line-up and dipole. The comparison with measurements had each search's own bare slabs and joined cell, so it doesn't test a work that is found this way.", "The pairs of endings were ranked before this one was started again, and another could come first if it were too. The standard errors don't allow for that."]}, "run_times": ["structure search with the learned potential PET-MAD and D3 (94 atoms): 123 s on 16 vCPUs (AMD EPYC).", "r²SCAN+rVV10 relaxation of a slab in our DFT code, 5 runs (40 to 94 atoms): 37 to 247 s each on 16 vCPUs (AMD EPYC).", "r²SCAN+rVV10 single point of a slab in our DFT code, 5 runs (40 to 94 atoms): 40 to 291 s each on 16 vCPUs (AMD EPYC, Intel Xeon).", "r²SCAN+rVV10 single point of a slab in our DFT code, 2 runs (94 atoms): 138 to 231 s each on 16 vCPUs (AMD EPYC).", "r²SCAN+rVV10 single point of a slab in our DFT code, 3 runs (40 to 54 atoms): 61 to 148 s each on 8 vCPUs (AMD EPYC, Intel Xeon).", "r²SCAN+rVV10 relaxation of a slab in our DFT code (40 atoms): 56 s on 8 vCPUs (AMD EPYC).", "search of a film's placings with the learned potential PET-MAD and D3 (94 atoms): 39 s on 16 vCPUs (Intel Xeon).", "r²SCAN+rVV10 relaxation of a slab in our DFT code (94 atoms): 262 s on 16 vCPUs (AMD EPYC)."]}